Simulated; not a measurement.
{"formula": "C8H8CuF6N4Sb", "space_group": "P-1", "property": "band gap", "method": {"name": "HSE06, without phonons or spin–orbit coupling, but for the values that name the coupling", "program": "dft", "known_error": "In our tests on 80 compounds of Cu or Ag, HSE06 missed the measured gap by 0.35 eV on average, and was usually too narrow."}, "notes": ["The change that spin–orbit coupling makes to the gap is from HSE06 made self-consistent with it.", "Coordinates of k are in the reciprocal axes of the conventional cell."], "caution": "The crystal's structure or ground state is in some doubt; see the notes after the results.", "values": {"band_gap_eV": 2.95, "gap_type": "direct", "valence_top_at": "zone-boundary point k = (0.5, 0, 0)", "conduction_bottom_at": "zone-boundary point k = (0.5, 0, 0)", "least_direct_gap_eV": 2.95, "band_gap_with_spin_orbit_eV": 2.91, "least_direct_gap_with_spin_orbit_eV": 2.91}, "structure": {"cell": {"a": 7.677, "b": 8.329, "c": 10.551, "alpha": 87.17, "beta": 85.87, "gamma": 68.04}, "sites": [["Cu", "2i", 0.2191, 0.0777, 0.2595], ["Sb", "2i", 0.0452, 0.6892, 0.2088], ["C", "2i", 0.1029, 0.6903, 0.6079], ["C", "2i", 0.1677, 0.7461, 0.8059], ["C", "2i", 0.2832, 0.5673, 0.5929], ["C", "2i", 0.3478, 0.6221, 0.7887], ["C", "2i", 0.3852, 0.1614, 0.0285], ["C", "2i", 0.4375, 0.8792, 0.4665], ["C", "2i", 0.515, 0.1302, 0.9264], ["C", "2i", 0.56, 0.8478, 0.5623], ["N", "2i", 0.0441, 0.7798, 0.7152], ["N", "2i", 0.3689, 0.0315, 0.1034], ["N", "2i", 0.3755, 0.0322, 0.4034], ["N", "2i", 0.407, 0.5315, 0.6827], ["H", "2i", 0.0039, 0.7176, 0.534], ["H", "2i", 0.1202, 0.8178, 0.8926], ["H", "2i", 0.2904, 0.292, 0.0497], ["H", "2i", 0.3896, 0.7807, 0.4372], ["H", "2i", 0.3279, 0.4989, 0.5044], ["H", "2i", 0.446, 0.5938, 0.8631], ["H", "2i", 0.5258, 0.2355, 0.8659], ["H", "2i", 0.6098, 0.7243, 0.6129], ["F", "2i", 0.0537, 0.1201, 0.9047], ["F", "2i", 0.0857, 0.4305, 0.8654], ["F", "2i", 0.1588, 0.2107, 0.6715], ["F", "2i", 0.1497, 0.4985, 0.3225], ["F", "2i", 0.1801, 0.8073, 0.2855], ["F", "2i", 0.2546, 0.5917, 0.0917]], "relaxed_in": "r²SCAN+rVV10", "starting_structure": "a measured one from the Crystallography Open Database"}, "ground_state": {"method": "r²SCAN+rVV10", "program": "dft", "energy_above_hull_meV_per_atom": 233, "band_gap_eV": 1.81, "band_gap_with_spin_orbit_eV": 1.78, "magnetic_order": "none"}, "notes_on_the_results": {"notes": ["The remaining notes are on the crystal's structure and ground state.", "The crystal's relaxation moved far from the starting structure.", "Its volume ends 5% smaller than in the measured structure from which it began. The calculation leaves out thermal and zero-point expansion."]}, "run_times": {"this_property": ["HSE06 single point with band energies (56 atoms, 18 k-points, bands at 8 k-points): 54 s on 32 vCPUs (AMD EPYC).", "HSE06 single point (56 atoms, 8 k-points): 28 s on 16 vCPUs (AMD EPYC).", "HSE06+SOC single point (56 atoms, 8 k-points): 1.9 min on 32 vCPUs (AMD EPYC).", "Together these used 97 vCPU-minutes."]}}